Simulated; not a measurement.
{"formula": "TiV8Mo3", "space_group": "P3m1", "property": "relaxed structure and formation energy", "method": {"name": "r²SCAN", "program": "dft", "known_error": "On alloys and other crystals with few anions or none in our tests, it missed measured formation enthalpies by 0.05 eV per atom and volumes by 1.5% on average. Its competing phases and elements may have used any of our builds. Put on one zero, their energies agreed within 0.13 meV per atom in nine of ten, but about one magnetic run in fifty ended in another state."}, "notes": ["A learned potential took the relaxation's first steps, and DFT finished it. No distortion of lower symmetry was looked for, except any that an order of spins or orbitals brings, so the crystal may be unstable against one.", "The hull is built from a list of measured and predicted phases of these elements, in the same method. Most of those were relaxed by a learned potential and then loosely by DFT, which in a few left the potential's cell as it was.", "In our tests the cohesive energies of 22 transition metals missed by 0.4 eV per atom on average, and a compound carries its elements' errors in proportion.", "The states at the Fermi level are averaged over about 0.1 eV.", "A label such as V1 counts that element's sites, in the structure's order.", "The formation energy is relative to ω-Ti (lower in r²SCAN than its usual form), bcc V and bcc Mo.", "Our list of phases has no other structure of this formula, so none was compared."], "values": {"formation_energy_eV_per_atom": -0.008, "energy_above_hull_meV_per_atom": 74, "cohesive_energy_eV_per_atom": 4.92, "band_gap_eV": 0.0, "states_at_fermi_level_per_eV_per_atom": 0.56, "unenhanced_sommerfeld_coefficient_mJ_per_K2_per_mol_of_atoms": 1.32, "density_g_per_cm3": 7.22, "volume_Å3_per_atom": 14.25, "magnetic_order": "none", "dimensions_of_bonding": 3, "is_polar": true, "nearest_neighbours_Å": {"V–V": 2.44, "V–Mo": 2.84, "Ti–V": 2.88}, "neighbours": {"Ti": "12 V (3 at 2.88 and 9 at 2.91 Å) and 4 Mo (1 at 3.01 and 3 at 3.03 Å)", "V1": "6 V (3 at 2.48 and 3 at 2.49 Å), 3 Mo at 2.91 Å and 3 Ti at 2.91 Å [icosahedron]", "V2": "6 V at 2.46 Å and 6 Mo at 2.91 Å [icosahedron]", "V3": "6 V at 2.44 to 2.53 Å, 5 Mo (1 at 2.84, 2 at 2.90 and 2 at 2.92 Å) and 1 Ti at 2.88 Å [icosahedron]", "V4": "6 V at 2.45 to 2.53 Å, 4 Mo (1 at 2.84, 1 at 2.86 and 2 at 2.91 Å) and 2 Ti at 2.91 Å [icosahedron]", "Mo1": "12 V (3 at 2.84 and 9 at 2.91 Å), 1 Ti at 3.01 Å and 3 Mo at 3.03 Å", "Mo2": "12 V (3 at 2.86, 3 at 2.91 and 6 at 2.92 Å), 3 Ti at 3.03 Å and 1 Mo at 3.04 Å", "Mo3": "12 V (3 at 2.84, 6 at 2.90 and 3 at 2.91 Å) and 4 Mo (3 at 3.03 and 1 at 3.04 Å)"}, "lowest_mixture_of_other_formulas": [{"formula": "V3Mo2", "space_group": "R-3m", "share_of_atoms": 0.6, "formation_energy_eV_per_atom": -0.121, "structure_is_by_analogy": true}, {"formula": "TiV2", "space_group": "I4/mmm", "share_of_atoms": 0.25, "formation_energy_eV_per_atom": -0.016, "structure_is_from": "Alexandria"}, {"formula": "V14Mo", "space_group": "P-1", "share_of_atoms": 0.15, "formation_energy_eV_per_atom": -0.04, "structure_is_from": "our own calculations"}], "energy_above_that_mixture_meV_per_atom": 74}, "structure": {"cell": {"a": 4.972, "c": 7.989}, "sites": [["Ti", "1a", 0, 0, 0], ["V", "1b", "1/3", "2/3", 0.0629], ["V", "1b", "1/3", "2/3", 0.5631], ["V", "3d", 0.1639, 0.8361, 0.3149], ["V", "3d", 0.5027, 0.4973, 0.8113], ["Mo", "1a", 0, 0, 0.6231], ["Mo", "1c", "2/3", "1/3", 0.1226], ["Mo", "1c", "2/3", "1/3", 0.5027]], "relaxed_in": "r²SCAN", "before_relaxation": {"source": "a calculated one from the Alexandria database", "space_group": "P3m1", "cell": {"a": 4.999, "c": 8.008}, "sites": [["Ti", "1a", 0, 0, 0], ["V", "1b", "1/3", "2/3", 0.0632], ["V", "1b", "1/3", "2/3", 0.5633], ["V", "3d", 0.1635, 0.8365, 0.3148], ["V", "3d", 0.5032, 0.4968, 0.8118], ["Mo", "1a", 0, 0, 0.6231], ["Mo", "1c", "2/3", "1/3", 0.1228], ["Mo", "1c", "2/3", "1/3", 0.5028]]}}, "notes_on_the_results": {"notes": ["No lower state came from starting with parallel or opposed spins."]}, "run_times": {"relaxation_and_ground_state": ["The learned potential PET-OMat, first guess at the structure, which DFT may not use (12 atoms): 7 s on 4 vCPUs (AMD EPYC).", "r²SCAN single point, 15 runs (12 atoms): from 11 s (240 k-points, light settings) to 51 s (240 k-points, spin-polarised, light settings) on 4 vCPUs, summing to 6.6 min.", "r²SCAN single point, 6 runs (spin-polarised, light settings): from 15 s (12 atoms, 240 k-points) to 69 s (24 atoms, 144 k-points) on 16 vCPUs, summing to 3.4 min.", "r²SCAN relaxation (12 atoms, 288 k-points, 5 steps): 20 s on 16 vCPUs (Intel Xeon).", "r²SCAN single point with band energies (12 atoms, 320 k-points, bands at 192 k-points): 11 s on 16 vCPUs (AMD EPYC).", "Together these used 89 vCPU-minutes."]}}